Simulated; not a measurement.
{"formula": "PbTe", "space_group": "Fm-3m", "property": "the optical frequencies, with the atoms that move in each", "method": {"name": "lattice dynamics at Γ, starting from the crystal as relaxed in r²SCAN0", "program": "our DFT code", "run_in": "r²SCAN0", "as_run": ["Our DFT code calculated the vibrations at Γ by perturbation theory in r²SCAN0, for the relaxed crystal."], "by_quantity": ["highest phonon at Γ without LO–TO splitting: r²SCAN0; negative for an imaginary frequency, so the structure is unstable in this method"], "in_general": "The harmonic frequencies at the zone centre of the primitive cell are calculated in the ground state's own method and magnetic order, for a metal or an insulator. They leave out the longitudinal shift, anharmonicity and the rest of the zone, so they can't show that a crystal is stable. Against 15 or more crystals' measurements, r²SCAN's and HSE06's highest frequency was typically 2 or 3% off, more if soft. Our DFT code gives the force constants, or VASP the forces on displaced atoms, from which our own scripts take them. The scripts impose the crystal's symmetry and the acoustic sum rule, and find the modes."}, "notes": ["Our DFT code calculated the vibrations at Γ by perturbation theory in r²SCAN0, for the relaxed crystal."], "caution": "Some of these results are doubtful; see the notes after them.", "structure": {"cell": {"a": 6.511}, "sites": [["Pb", "4a", 0, 0, 0], ["Te", "4b", 0.5, 0.5, 0.5]], "relaxed_in": "r²SCAN0", "starting_structure": "a measured one from the Crystallography Open Database"}, "values": {"lowest_optical_vibration_at_Γ_in_cm⁻¹": -28, "highest_vibration_at_Γ_without_the_longitudinal_shift_in_cm⁻¹": -28}, "notes_on_the_results": {"notes": ["Optical vibrations at Γ in cm⁻¹: 28i (×3). Its kinetic energy is 62% Te and 38% Pb. In a polar crystal these are the transverse frequencies.", "An imaginary frequency means that in r²SCAN0 the crystal would distort along that vibration. Moving the atoms along the vibration at 28i cm⁻¹ would lower the space group to I4mm, R3m or Imm2, or further, depending on how its components are combined.", "With an imaginary vibration, no element's frequency in step with its copies is given, nor the root mean square of all."], "on_the_method": {"caveats": ["An imaginary frequency means that in r²SCAN0 the crystal would distort along that vibration."]}}, "run_times": {"this_calculation": ["Our DFT code, r²SCAN0 DFPT Γ-point phonons with their ground state (2 atoms, 7×7×7 k-mesh): 3.0 min on 16 vCPUs (Intel Xeon)."]}}